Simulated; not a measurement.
{"formula": "SnCl2", "space_group": "Pnma", "property": "relaxed structure and ground state", "method": {"name": "r²SCAN+D3", "program": "dft", "in_general": "The crystal is relaxed with density functional theory in a plane-wave PAW code, using r²SCAN+D3, with spin. That is r²SCAN, a meta-GGA functional, with the D3(BJ) correction for dispersion forces. DFT starts from a learned potential's guess (PET-MAD or PET-OMat) where that lies near the starting structure, and from the starting structure too where the guess goes far. A few collinear magnetic orders are tried wherever a moment survives, and the relaxation keeps the starting symmetry unless such an order lowers it. All this is at 0 K, for perfectly ordered crystals, without zero-point energy, spin–orbit coupling or a Hubbard U. D3 adds an attraction between pairs of atoms, whose strength goes by their elements and their numbers of neighbours. It is used with Becke–Johnson damping and without its three-body term. D4 has one, but its pair terms differ too, since they depend on charges and have other fitted numbers. In the binding between layers, chains or molecules, that difference outweighed the triples in about half of 38 crystals that we compared. For some elements the pairs' strength can change abruptly with the number of neighbours, which put steps of up to 75 meV per atom in the energies of their measured crystals as we scaled the cells. Such steps turned up with Cr, Mn, Fe, Co, Ni, Ge, Mo, Tc, Ru, Pd, In, Sn, W, Re, Tl and Pb, though seldom with some of them."}, "notes": ["The dispersion term of r²SCAN+D3 can change abruptly with an atom's number of neighbours. As we scaled measured crystals' cells, this put steps of up to 6 meV per atom in the energies of some with Sn. We didn't check this crystal or its elements' references for such a step. One could make its cell and energy wrong."], "values": {"volume_Å3_per_atom": 26.61, "density_g_per_cm3": 3.94, "formation_energy_eV_per_atom": -1.203, "band_gap_eV": 3.41, "least_direct_gap_eV": 3.61, "magnetic_order": "none"}, "structure": {"cell": {"a": 7.894, "b": 4.306, "c": 9.394}, "sites": [["Sn", "4c", 0.2297, 0.25, 0.0675], ["Cl", "4c", 0.022, 0.25, 0.8496], ["Cl", "4c", 0.1435, 0.25, 0.4213]], "relaxed_in": "r²SCAN+D3", "starting_structure": "a measured one from the Crystallography Open Database", "before_relaxation": {"space_group": "Pnma", "cell": {"a": 7.793, "b": 4.43, "c": 9.207}, "sites": [["Sn", "4c", 0.231, 0.25, 0.074], ["Cl", "4c", 0.022, 0.25, 0.845], ["Cl", "4c", 0.144, 0.25, 0.425]]}}, "measured": ["Measured at an unlisted temperature: a = 7.793 Å, b = 4.430 Å and c = 9.207 Å (Acta Crystallographica 14, 1002, 1961; COD 2310517). The relaxed volume is 0.5% larger. In the measured cell, the relaxed fractional coordinates put every atom within 0.07 Å of its measured place."], "notes_on_the_results": {"notes": ["Relaxed SnCl₂: space group Pnma, 12 atoms in the primitive cell, 26.61 Å³ per atom, 3.94 g/cm³", "Neighbours: Sn has 6 Cl at 2.62 to 3.27 Å [1 more Cl at 3.39 Å]. Cl1 has 3 Sn (1 at 2.62 and 2 at 3.03 Å). Cl2 has 3 Sn (2 at 2.74 and 1 at 3.27 Å, the nearest two 103° apart).", "The strongest bonds, judged by their lengths, form chains, and the shortest contact between those is Sn–Cl at 3.03 Å.", "Formation energy: −1.203 eV per atom, from grey Sn (space group Fd-3m) and Cl₂ molecules.", "Magnetism: no moments survive from a start with parallel spins.", "Band gap (r²SCAN+D3): 3.41 eV, indirect, from a point near k = (0, 0.33, 0) to the zone-boundary point k = (0.5, 0, 0.5). The least direct gap is 3.61 eV, at a point near k = (0.43, 0, 0.22). Here k is in the reciprocal axes of the conventional cell."]}, "run_times": {"this_calculation": ["r²SCAN+D3 single point (12 atoms, 36 k-points, spin-polarised): 20 s on 4 vCPUs (AMD EPYC).", "r²SCAN+D3 relaxation (12 atoms, 36 k-points, 10 steps): 80 s on 4 vCPUs (Intel Xeon).", "r²SCAN+D3 relaxation (12 atoms, 126 k-points, 2 steps): 7 s on 16 vCPUs (AMD EPYC).", "r²SCAN+D3 single point with band energies (12 atoms, 36 k-points, bands at 69 k-points): 13 s on 16 vCPUs (Intel Xeon).", "r²SCAN+D3 single point with band energies, 4 runs (12 atoms, 36 k-points): from 11 s (bands at 7 k-points) to 16 s (bands at 23 k-points) on 4 vCPUs (AMD EPYC), summing to 49 s.", "s-dftd3, D3 dispersion energies at several volumes (12 atoms): 1 s on 4 vCPUs (AMD EPYC).", "Together these used 15 vCPU-minutes."]}}